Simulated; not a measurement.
{"formula": "Mg4TiN4", "space_group": "P-1", "property": "orbital make-up of the electronic states", "method": {"name": "r²SCAN, with Löwdin's projections of the states", "program": "our DFT code", "known_error": "In our tests on 61 crystals, our DFT code and VASP agreed within 0.05 eV on a centre and 1 point on a share nine times in ten, but another choice of orbitals often changes a share by 10 to 60% of itself, and typically moves a centre by 0.1 eV, or by 0.3 for an early metal's d and 0.7 for a metal's p."}, "notes": ["Our DFT code projects the states on free atoms' orbitals, made orthogonal by Löwdin's method, and our own script averages over energy, so counts and shares are approximate.", "A shell's centre is the mean energy of the middle 80% of its filled states, over all its element's atoms, and its marks are the means around their 10% and 90% points. Its count includes its share of the bonds, so a formally empty shell has one too.", "What a shell has below the lowest energy that is counted, as in the 2s bands of N, O and F, is left out, so its count can be short.", "Energies are from the valence-band top, and states are counted down to −12 eV. A shell may have gaps between its marks, so its centre is a mean and needn't be a level. Weight in a distant band can pull a mark far out, and the centre too.", "The shares of the highest filled and the lowest empty state are means over any states that are degenerate with them. Those within 0.3 eV can differ, since a flatter band nearby can outweigh that state.", "The remaining notes are on the crystal's structure and ground state.", "The gap in r²SCAN is typically 20 to 30% too narrow, by our tests."], "caution": "Some of these results are doubtful; see the notes after them.", "values": {"filled_shells": {"Ti 3d": {"electrons_per_atom": 2.4, "centre_eV": -2.23, "lower_mark_eV": -3.9, "upper_mark_eV": -0.9}, "N 2p": {"electrons_per_atom": 4.7, "centre_eV": -1.82, "lower_mark_eV": -3.7, "upper_mark_eV": -0.4}}, "shares_within_0.3_eV_of_the_valence_band_top_percent": {"N 2p": 92, "Ti 3d": 3, "the rest": 4}, "shares_within_0.3_eV_of_the_conduction_band_bottom_percent": {"N 2p": 8, "Ti 3d": 8, "the rest": 85}, "shares_of_the_highest_filled_state_percent": {"N 2p": 93, "Ti 3d": 3, "the rest": 4}, "shares_of_the_lowest_empty_state_percent": {"N 2p": 6, "Ti 3d": 3, "the rest": 91}}, "structure": {"cell": {"a": 5.424, "b": 5.443, "c": 8.218, "alpha": 70.68, "beta": 83.59, "gamma": 68.87}, "sites": [["Mg", "2i", 0.2267, 0.3235, 0.2957], ["Mg", "2i", 0.2366, 0.5549, 0.9259], ["Mg", "2i", 0.242, 0.9793, 0.0867], ["Mg", "2i", 0.2548, 0.7401, 0.5028], ["Ti", "2i", 0.2222, 0.1072, 0.7301], ["N", "2i", 0.0063, 0.9148, 0.696], ["N", "2i", 0.01, 0.309, 0.8792], ["N", "2i", 0.3404, 0.3196, 0.5267], ["N", "2i", 0.4929, 0.8088, 0.8915]], "relaxed_in": "r²SCAN", "starting_structure": "a calculated one from the Materials Project"}, "ground_state": {"method": "r²SCAN", "program": "our DFT code", "energy_above_hull_meV_per_atom": 34, "magnetic_order": "none"}, "notes_on_the_results": {"notes": ["The rest of the states lies in shells that aren't named, such as most elements' outer s, or in no orbital, as between the atoms. At the conduction-band bottom it is so large that the named shells are a poor description. Most metals' empty p shells aren't projected on, so their neighbours' counts and shares take in part of that weight."]}, "run_times": {"this_property": ["Our DFT code, r²SCAN single point with density of states (18 atoms, 100 k-points, 924-point k-mesh for the density of states): 44 s on 16 vCPUs (AMD EPYC)."]}}